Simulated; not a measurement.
{"formula": "Hg2InF8", "space_group": "C2/m", "property": "refractive index and optical absorption", "method": {"name": "r²SCAN+rVV10 by independent particles, moved to HSE06's gap, without excitons, local fields, phonons or spin–orbit coupling", "program": "dft", "known_error": "We have no test on magnets, and in our tests on 54 other crystals with direct gaps over 1.2 eV, it missed the refractive index measured below the gap by 3% on average."}, "notes": ["The onsets share the error of HSE06's gap. We have no test on such magnets, and in our tests on 44 magnetic insulators of 3d metals HSE06 missed the measured gap by 0.7 eV on average.", "Coordinates of k are in the reciprocal axes of the conventional cell.", "The remaining notes are on the crystal's structure and ground state.", "r²SCAN+rVV10 can choose the wrong magnetic order, or give one to a crystal that really has none."], "caution": "Some of these results are doubtful; see the notes after them.", "values": {"refractive_index_at_long_wavelengths": 2.59, "electronic_permittivity": 6.7, "refractive_index_at_589_nm": 1.62, "refractive_index_at_589_nm_by_polarisation": {"along b": 1.32, "at 19° from a": 1.57, "at 34° from c": 1.93}, "birefringence_at_long_wavelengths": 1.801, "birefringence_at_589_nm": 0.61, "abbe_number": null, "onset_of_direct_absorption_at_1_per_μm_eV": 0.83, "onset_above_band_gap_eV": 0.01, "onset_of_direct_absorption_at_10_per_μm_eV": 0.85, "direct_absorption_at_589_nm_per_μm": 4.6, "efficiency_of_an_ideal_solar_cell_0.5_μm_thick_by_direct_absorption_percent": 26.0}, "structure": {"cell": {"a": 9.303, "b": 7.226, "c": 4.999, "beta": 105.28}, "sites": [["Hg", "4i", 0.3206, 0, 0.5526], ["In", "2a", 0, 0, 0], ["F", "4i", 0.1654, 0, 0.7955], ["F", "4i", 0.4373, 0, 0.2376], ["F", "8j", 0.1321, 0.187, 0.2734]], "relaxed_in": "r²SCAN+rVV10", "starting_structure": "a calculated one from the Alexandria database"}, "ground_state": {"method": "r²SCAN+rVV10", "program": "dft", "energy_above_hull_meV_per_atom": 76, "magnetic_order": "ferromagnetic", "kind_of_order_is_decided_in_this_method": false}, "notes_on_the_results": {"notes": ["Every transition is moved up by 0.67 eV, which makes the least direct gap 0.83 eV, as in HSE06. That is also its band gap, to within 0.02 eV.", "The transition across r²SCAN+rVV10's least direct gap, at the zone-boundary point k = (0.5, 0.5, 0), is weak: its Kane energy 2|p|²/m is 0.07 eV, as a mean over polarisations. No transition at that point up to 3.0 eV higher has a mean Kane energy of 1 eV. But absorption is strong just above that gap, so the transition across the least direct gap doesn't describe the edge.", "The polarisations' onsets lie close together: their spread, from where one reaches 1 per μm to where all do, is 0.02 eV.", "Up to 8 eV, the mean ε₂, smoothed by 0.1 eV, has peaks of 11 at 1.0 eV and 2.8 at 2.9 eV.", "Light of 589 nm lies above the direct gap, so the index there is the real part of a complex one, which we haven't tested and which can change fast with the wavelength. The mean index rises by 0.3267 from 656 to 486 nm, for an Abbe number of 1.9, which doesn't count, since the crystal absorbs at or near those wavelengths.", "Sunlight (AM1.5G) offers 53.2 mA/cm² above the band gap of 0.82 eV, of which a film 500 nm thick on a mirror, with no reflection at its front, absorbs 52.7. With only the radiative loss of a perfect absorber with that gap, a film's efficiency would be 26.0%. That is as uncertain as the absorption near the edge.", "The shift exceeds the gap that it corrects, so the strength of the absorption near the edge is uncertain. Where that absorption is strong, the index is uncertain too, even at long wavelengths. In a magnet one shift for all transitions is crude, and those within an ion's own shell, which colour many such crystals, are missing. If p, d or f levels of Hg form a band edge, spin–orbit coupling mixes them, which can brighten a weak or forbidden transition, though not one that parity forbids.", "The remaining notes are on the crystal's structure and ground state.", "Started from a learned potential's guess instead, DFT relaxes the crystal into another form, with space group C2/m and 14.02 Å³ per atom, which is 11 meV per atom lower, and which the energy above the hull doesn't count.", "The magnetic order is undecided, since the lowest states are too close to rank with confidence.", "The gap depends on the order: in r²SCAN+rVV10 and on the same k-points, another state, with opposed spins and no net moment, has a gap that is 0.15 eV wider.", "In r²SCAN+rVV10, a gap as narrow as this crystal's is often half the real one, or less."]}, "run_times": {"this_property": ["HSE06 single point with band energies, 2 runs (11 atoms, 54 k-points, spin-polarised): 52 s (bands at 7 k-points) and 53 s (bands at 9 k-points) on 16 vCPUs (Intel Xeon).", "r²SCAN+rVV10 single point with independent-particle optics (11 atoms, 256 k-points, 64-point k-mesh for the optics, 90 bands, k·p interpolation between the k-points, spin-polarised): 35 s on 16 vCPUs (Intel Xeon).", "r²SCAN+rVV10 single point with independent-particle optics (11 atoms, 256 k-points, 1 k-point for the optics, 14 empty bands, spin-polarised): 41 s on 16 vCPUs (Intel Xeon).", "Together these used 48 vCPU-minutes."]}}